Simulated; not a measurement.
{"formula": "NiTeO4", "space_group": "P2/m", "property": "relaxed structure and formation energy", "method": {"name": "r²SCAN+U+rVV10 (U = 2.4 eV on Ni)", "program": "our DFT code", "known_error": "On oxides and halides with a U in our tests, it missed measured formation enthalpies by 0.03 eV per atom and volumes by 2% on average. Its competing phases and elements may have used any of our builds. Put on one zero, their energies agreed within 0.13 meV per atom in nine of ten, but about one magnetic run in fifty ended in another state."}, "notes": ["A learned potential took the relaxation's first steps, and DFT finished it. No distortion of lower symmetry was looked for, except any that an order of spins or orbitals brings, so the crystal may be unstable against one.", "The values with spin–orbit coupling rest on a further run, with no atom moved and the spins started along c. All the others leave it out. In our tests on six compounds, our DFT code and VASP differed by 0.01 eV per atom on average in the coupling's effect on the formation energy.", "The hull is built from a list of measured and predicted phases of these elements, in the same method. Most of those were relaxed by a learned potential and then loosely by DFT, which in a few left the potential's cell as it was.", "The energies of the metals with a U, and of O₂, F₂ and Cl₂, each have a shift that is fitted to measured formation enthalpies.", "A label such as O1 counts that element's sites, in the structure's order.", "The formation energy is relative to Ni's fitted energy, trigonal Te and O₂'s fitted energy.", "Its gap is called direct or indirect in the zone of the magnetic cell, which is twice as large as the crystal's primitive cell and folds its bands.", "In our tests on oxides of divalent Mn or Ni, the gap in r²SCAN with a U was mostly too narrow, by up to 1.8 eV.", "r²SCAN+U+rVV10 can choose the wrong magnetic order, or give one to a crystal that really has none."], "structure": {"cell": {"a": 4.706, "b": 3.061, "c": 5.292, "beta": 110.82}, "sites": [["Ni", "1a", 0, 0, 0], ["Te", "1f", 0, 0.5, 0.5], ["O", "2m", 0.2397, 0, 0.7201], ["O", "2n", 0.2062, 0.5, 0.2553]], "relaxed_in": "r²SCAN+U+rVV10 (U = 2.4 eV on Ni)", "before_relaxation": {"source": "a calculated one from the Alexandria database", "space_group": "P2/m", "cell": {"a": 5.137, "b": 3.093, "c": 5.363, "beta": 109.55}, "sites": [["Ni", "1a", 0, 0, 0], ["Te", "1f", 0, 0.5, 0.5], ["O", "2m", 0.223, 0, 0.7152], ["O", "2n", 0.1892, 0.5, 0.2504]]}}, "values": {"formation_energy_eV_per_atom": -1.063, "energy_above_hull_meV_per_atom": 159, "band_gap_eV": 1.52, "gap_is_direct": true, "least_direct_gap_eV": 1.52, "density_g_per_cm3": 5.83, "volume_Å3_per_atom": 11.88, "magnetic_order": "antiferromagnetic", "kind_of_order_is_decided_in_this_method": true, "net_moment_μB_per_formula_unit": 0.0, "formation_energy_with_spin_orbit_eV_per_atom": -1.051, "band_gap_with_spin_orbit_eV": 1.52, "dimensions_of_bonding": 2, "is_polar": false, "nearest_neighbours_Å": {"Te–O": 1.87, "Ni–O": 2.04}, "neighbours": {"Ni": "6 O (4 at 2.04 and 2 at 2.16 Å) [NiO₆ octahedron, angles 78 to 102°]", "Te": "6 O (2 at 1.87 and 4 at 2.01 Å) [TeO₆ octahedron, angles 81 to 99°]", "O1": "2 Te at 2.01 Å and 1 Ni at 2.16 Å", "O2": "1 Te at 1.87 Å and 2 Ni at 2.04 Å"}, "shortest_distances_of_other_pairs_Å": {"Ni–Ni": 3.06}, "lowest_mixture_of_other_formulas": [{"formula": "Ni3TeO6", "space_group": "R3", "share_of_atoms": 0.556, "formation_energy_eV_per_atom": -1.26, "structure_is_from": "the Materials Project"}, {"formula": "TeO3", "space_group": "R-3c", "share_of_atoms": 0.444, "formation_energy_eV_per_atom": -1.054, "structure_is_from": "the Materials Project"}], "energy_above_that_mixture_meV_per_atom": 106}, "notes_on_the_results": {"notes": ["Through its 6 O, Ni shares edges with 2 Ni and 4 Te. Through its 6 O, Te shares edges with 4 Ni and 2 Te.", "The strongest bonds, judged by their lengths, form layers, and the shortest contact between those is O–O at 2.99 Å.", "The crystal lies 159 meV per atom above another structure of this formula, one from the Materials Project in space group P2_1/c. That structure has a formation energy of −1.221 eV per atom and 10.9 Å³ per atom, and is listed with 12 atoms in its primitive cell. On its own mesh of k-points, that structure's gap is 1.6 eV in r²SCAN+U+rVV10 (a full calculation may find another magnetic order, and a gap that differs by about 1 eV).", "Occupations of the d shells' natural orbitals, out of 1 for each spin, with U = 2.4 eV on Ni: Ni, majority 1.00 × 3, 0.99 × 2 and minority 1.00, 0.99 × 2, 0.16, 0.13."]}, "run_times": {"relaxation_and_ground_state": ["The learned potential PET-OMat, first guess at the structure, which DFT may not use (6 atoms): 11 s on 4 vCPUs (AMD EPYC).", "Our DFT code, r²SCAN+U+rVV10 single point, 16 runs: from 5 s (6 atoms, 120 k-points, light settings) to 14 s (6 atoms, 378 k-points, spin-polarised, light settings) on 4 vCPUs (AMD EPYC), summing to 2.7 min.", "Our DFT code, r²SCAN+U+rVV10 single point, 4 runs (spin-polarised, light settings): from 7 s (12 atoms, 180 k-points) to 9 s (24 atoms, 32 k-points) on 16 vCPUs (AMD EPYC), summing to 30 s.", "Our DFT code, r²SCAN+U+rVV10 relaxation, 8 runs: from 7 s (6 atoms, 120 k-points, spin-polarised, 2 steps) to 15 s (12 atoms, 252 k-points, spin-polarised, 4 steps) on 16 vCPUs (AMD EPYC), summing to 80 s.", "Our DFT code, r²SCAN+U+rVV10 relaxation, 2 runs (6 atoms, 120 k-points): 11 s (3 steps) and 21 s (12 steps) on 4 vCPUs (AMD EPYC).", "Our DFT code, r²SCAN+U+rVV10 single point with band energies, 2 runs (12 atoms, 252 k-points, spin-polarised): 8 s (bands at 5 k-points) and 10 s (bands at 138 k-points) on 16 vCPUs (AMD EPYC).", "Our DFT code, r²SCAN+U+rVV10 single point with band energies (12 atoms, 48 k-points, bands at 13 k-points, spin-polarised): 14 s on 4 vCPUs (AMD EPYC).", "Our DFT code, r²SCAN+U+rVV10+SOC single point with band energies (12 atoms, 48 k-points, bands at 13 k-points): 13 s on 16 vCPUs (AMD EPYC).", "Together these used 52 vCPU-minutes."]}}